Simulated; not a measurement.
{"title": "On LaF₃(0001), one La atom takes 3 OiPr in exchange for the surface's halide", "sort": "ligand exchange", "process": "A model of a step in thermal atomic layer etching. Materials and reagents are varied systematically, so this pair needn't be a known or workable etch.", "surface": "LaF₃(0001). The reacting atom is one of the top La atoms, chosen for its low coordination. It starts with 9 F as neighbours, of which no F is terminal.", "notation": "Each energy is that of its equation's right side less the left, so it's negative where energy is released. What isn't in square brackets is a gas. OiPr is isopropoxide.", "series": [{"series": "On fluorides and fluorinated surfaces, a metal atom takes 3 OiPr in exchange for the surface's halide", "what_changes": "the surface", "here": "LaF₃(0001)"}, {"series": "On LaF₃(0001), one La atom takes 3 of an anionic ligand in exchange for the surface's halide", "what_changes": "the ligand", "here": "OiPr"}, {"series": "On LaF₃(0001), one La atom takes one OiPr after another", "what_changes": "their number", "here": 3}, {"series": "On fluorides and fluorinated surfaces, a metal atom takes as many OiPr as its valence", "what_changes": "the surface", "here": "LaF₃(0001)"}], "method": {"slab": "The slab was cut from the crystal, at r²SCAN+rVV10's lattice, as a stoichiometric and nonpolar one whose ending the learned potential PET-MAD chose. Both its sides were relaxed in r²SCAN+rVV10 before its lowest atoms were held. For this record DFT relaxed all but the 24 held atoms of the slab's 108 (La₂₇F₈₁), in a periodic cell of 12.39 by 12.39 Å at 60° (1.33 nm²) that is 30 Å high.", "dft": "Plane-wave PAW DFT in our DFT code, with a cutoff of 570 eV (around which the plane waves fade out), the Γ point alone, Gaussian smearing of 0.02 eV and a dipole correction. Each gas is one molecule in a box, at the same cutoff. Structures were converged on r²SCAN+rVV10's own forces, to 0.03 eV/Å unless a doubt says otherwise, by our optimiser, in which a learned potential only chooses the next point. Each energy is then a single point with a search for lower electronic states, magnetic ones included. The values in HSE06-D3(BJ), rev-vdW-DF2, RPBE and ωB97M-V are such single points on r²SCAN+rVV10's structures, and not those methods' own minima or saddles. RPBE has no dispersion term, so can put a state that dispersion binds, as it does a large adsorbed molecule, far too high.", "search": "Each changed surface was searched with the potential PET-MAD-S 1.6, learned from r²SCAN without spin, with D3(BJ) added, in 432 to 480 relaxations from random starts, short hot dynamics, ligands placed anew and hops of anions. Only forms in which every ligand is whole and bonded to the reacting atom, and no other metal atom has moved by over 1.6 Å, were counted. Those counts include a deeper search, from new starts and with more moves of anions, for the surface with 2 OiPr on its La atom and 2 F fewer, the surface with 3 OiPr on its La atom and 3 F fewer and the surface without its La atom and 3 F. The vacancy was also searched without the limit on moves, which gained 0.1 eV at most. Molecules' shapes and spins were searched with the learned potential OrbMol-v2. DFT relaxed the lowest one or few of each, and its own lowest is given. A lower form may exist.", "crystal": "The bulk crystal is LaF₃ in the space group P-3c1, relaxed in r²SCAN+rVV10, with a 4×4×3 mesh of k-points."}, "known_errors": ["This sort missed our check against the temperatures at which chlorosilanes and TiCl₄ begin to etch fluoride powders, which tests only an order. Over 17 cases, the energy of an atom's whole removal from one flat face in r²SCAN+rVV10 put 28 of 38 like pairs (74%) in the measured order, where the mark was 75% and chance gives 50%. Those cases rest on seven slabs, and no other ligand or sort of surface was tested.", "A search with twice the effort and another seed led DFT to a form of one of the changed surfaces over 0.1 eV lower in 11 of 46 repeated cases (by up to 1.33 eV). Those repeats were made without any deeper search. On halides, slabs with 1.5 to 2.1 times the atoms changed 12 cases' energies by 0.076 eV on average (2.1% of their mean size), and by at most 0.22. VASP, on the same structures and where it found the same total moments, changed 26 cases' energies by 0.035 eV on average (1.3% of their mean size), and by at most 0.18. A finer k-mesh changed 24 cases' energies by 0.007 eV on average (0.2% of their mean size), and by at most 0.08.", "With two or more ligands on the atom, one search alone can miss a far lower form. ", "Molecules and crystals passed our check of the changes between like cases, against measured or tabulated enthalpies, which include the vibrations that these energies lack. r²SCAN+rVV10's mean errors, with their shares of the enthalpies' mean size, were 0.17 eV (5%) for 19 sublimations of halides, 0.10 eV (9%) for 13 gaseous dimers and adducts, 0.31 eV (33%) for 9 gas reactions that each exchange two to four F for Cl (half of it from InF₃ alone) and 0.33 eV (35%) for 4 reactions that form gaseous acetylacetonates. In the first two groups its values mostly lie above the enthalpies. On r²SCAN+rVV10's structures the four shares were 4, 8, 50 and 52% in HSE06-D3(BJ); 11, 10, 39 and 46% in rev-vdW-DF2; 43, 42, 41 and 53% in RPBE; 4, 5, 35 and 24% in ωB97M-V.", "Energies are electronic ones, extrapolated to no smearing, with no zero-point, thermal or entropy terms and no spin–orbit coupling. They hold for this slab and coverage, and the slab's size wasn't varied for this case.", "These are differences between minima. No barrier was calculated, nor any decomposition of the ligands, and each gas is the one written molecule, though some would condense or form larger ones."], "values": [{"quantity": "energy to take up the last ligand from its acid", "definition": "[the surface with 2 OiPr on its La atom and 2 F fewer] + iPrOH → [the surface with 3 OiPr on its La atom and 3 F fewer] + HF", "eV": {"r²SCAN+rVV10": 0.45, "HSE06-D3(BJ)": 0.34, "rev-vdW-DF2": 0.46, "RPBE": 1.22, "ωB97M-V": 0.38}, "agreement": "The 4 methods with dispersion agree on the sign, and span 0.12 eV, or 27% of r²SCAN+rVV10's value. RPBE, without dispersion, has the same sign as r²SCAN+rVV10."}, {"quantity": "energy for the atom to leave with its ligands", "definition": "[the surface with 3 OiPr on its La atom and 3 F fewer] → [the surface without its La atom and 3 F] + La(OiPr)₃", "eV": {"r²SCAN+rVV10": 7.03, "HSE06-D3(BJ)": 6.75, "rev-vdW-DF2": 5.91, "RPBE": 1.83, "ωB97M-V": 7.41}, "agreement": "The 4 methods with dispersion agree on the sign, and span 1.50 eV, or 21% of r²SCAN+rVV10's value. RPBE, without dispersion, has the same sign as r²SCAN+rVV10."}, {"quantity": "energy for the atom to leave as its plain halide", "definition": "[the starting surface] → [the surface without its La atom and 3 F] + LaF₃", "eV": {"r²SCAN+rVV10": 6.3, "HSE06-D3(BJ)": 5.88, "rev-vdW-DF2": 5.32, "RPBE": 3.04, "ωB97M-V": 6.5}, "agreement": "The 4 methods with dispersion agree on the sign, and span 1.18 eV, or 19% of r²SCAN+rVV10's value. RPBE, without dispersion, has the same sign as r²SCAN+rVV10."}, {"quantity": "energy of the whole removal from this site", "definition": "[the starting surface] + 3 iPrOH → [the surface without its La atom and 3 F] + La(OiPr)₃ + 3 HF", "eV": {"r²SCAN+rVV10": 8.24, "HSE06-D3(BJ)": 7.64, "rev-vdW-DF2": 7.15, "RPBE": 5.18, "ωB97M-V": 8.41}, "agreement": "The 4 methods with dispersion agree on the sign, and span 1.26 eV, or 15% of r²SCAN+rVV10's value. RPBE, without dispersion, has the same sign as r²SCAN+rVV10."}, {"quantity": "energy of the whole removal from the bulk crystal", "definition": "[one La atom's share of the bulk crystal] + 3 iPrOH → La(OiPr)₃ + 3 HF", "eV": {"r²SCAN+rVV10": 6.51, "HSE06-D3(BJ)": 6.17, "rev-vdW-DF2": 5.76, "RPBE": 4.52, "ωB97M-V": 6.64}, "agreement": "The 4 methods with dispersion agree on the sign, and span 0.88 eV, or 14% of r²SCAN+rVV10's value. RPBE, without dispersion, has the same sign as r²SCAN+rVV10."}], "states": {"about": "All of these are r²SCAN+rVV10's, unless a key names another method. An atom's number is its place in the cell, and a bonded neighbour is any atom within about 1.3 times the sum of the covalent radii. A slab's gap and edges are those of the whole thin slab at its k-points, surface states and underside included, so they aren't the material's own. Where a molecule has no bound empty level, its LUMO is a state of its box. The dipole is the whole cell's, and is positive where its positive end is on top. Numbers differ from state to state. Positions are those of the reacting atom, its ligands and their bonded neighbours, or of the atoms around a vacancy, with the vacuum along +z.", "each": [{"state": "the starting surface", "formula": "La₂₇F₈₁", "bonded_neighbours_Å": {"La27": "9 F at 2.37 to 2.97"}, "bonds_that_tie_it_to_the_surface_Å": {"La27": [2.37, 2.41, 2.42, 2.43, 2.48, 2.49, 2.51, 2.59, 2.97]}, "bader_charges_e": {"La27": 2.39}, "gap_eV": {"r²SCAN+rVV10": 6.93, "HSE06-D3(BJ)": 9.03}, "band_edges_from_the_vacuum_eV": {"r²SCAN+rVV10": {"highest_filled": -8.97, "lowest_empty": -2.04}, "HSE06-D3(BJ)": {"highest_filled": -10.04, "lowest_empty": -1.01}}, "dipole_e_Å": 0.01, "positions_Å": "La27 4.07 2.27 14.47; F65 6.55 1.16 13.26; F75 4.26 2.13 12.07; F83 3.93 4.47 13.26; F84 1.91 1.52 13.26; F85 4.13 0.00 13.67; F86 2.06 3.58 15.10; F87 6.19 3.58 14.66; F98 5.65 0.96 15.67; F99 2.54 0.83 15.67"}, {"state": "the surface with 2 OiPr on its La atom and 2 F fewer", "formula": "La₂₇C₆H₁₄O₂F₇₉", "other_starts_relaxed_by_dft_lie_higher_by_eV": [0.02, 0.04, 0.12], "bonded_neighbours_Å": {"La27": "F97 2.42, F75 2.44, F85 2.47, F83 2.47, F96 2.48, F86 2.50, F84 2.70, O118 2.52, O107 2.78"}, "bonds_that_tie_it_to_the_surface_Å": {"La27": [2.42, 2.44, 2.47, 2.47, 2.48, 2.5, 2.7]}, "ligands'_bonds_to_metal_atoms_Å": ["OiPr: O107–La5 2.64, O107–La22 2.52, O107–La27 2.78", "OiPr: O118–La7 2.61, O118–La19 2.84, O118–La27 2.52"], "rise_from_its_starting_place_Å": 0.04, "bader_charges_e": {"La27": 2.36, "O107": -1.25, "O118": -1.25, "sum over the ligands": -1.44}, "gap_eV": {"r²SCAN+rVV10": 5.11, "HSE06-D3(BJ)": 6.65}, "dipole_e_Å": 0.55}, {"state": "the surface with 3 OiPr on its La atom and 3 F fewer", "formula": "La₂₇C₉H₂₁O₃F₇₈", "other_starts_relaxed_by_dft_lie_higher_by_eV": [0.0, 0.0, 0.19], "bonded_neighbours_Å": {"La27": "F75 2.46, F85 2.46, F83 2.48, F95 2.49, F96 2.50, F84 2.68, O128 2.52, O117 2.54, O106 2.76"}, "bonds_that_tie_it_to_the_surface_Å": {"La27": [2.46, 2.46, 2.48, 2.49, 2.5, 2.68]}, "ligands'_bonds_to_metal_atoms_Å": ["OiPr: O106–La5 2.65, O106–La22 2.53, O106–La27 2.76", "OiPr: O117–La7 2.69, O117–La19 2.78, O117–La27 2.54", "OiPr: O128–La14 2.44, O128–La27 2.52"], "rise_from_its_starting_place_Å": 0.07, "bader_charges_e": {"La27": 2.35, "O106": -1.25, "O117": -1.25, "O128": -1.25, "sum over the ligands": -2.16}, "gap_eV": {"r²SCAN+rVV10": 4.81, "HSE06-D3(BJ)": 6.16}, "band_edges_from_the_vacuum_eV": {"r²SCAN+rVV10": {"highest_filled": -5.9, "lowest_empty": -1.09}, "HSE06-D3(BJ)": {"highest_filled": -6.67, "lowest_empty": -0.51}}, "dipole_e_Å": 0.7, "positions_Å": "La5 2.17 5.94 14.44; La7 6.18 -1.10 14.46; La14 2.23 -1.10 14.47; La19 8.28 2.30 14.51; La22 6.23 6.01 14.48; La27 4.08 2.41 14.54; F75 4.28 2.12 12.11; F83 3.76 4.47 13.20; F84 1.89 1.44 13.33; F85 4.20 0.07 13.78; F95 6.22 3.59 14.09; F96 1.93 3.58 15.09; O106 4.28 4.92 15.67; C107 4.24 4.74 17.07; C108 5.51 5.29 17.72; C109 3.00 5.38 17.68; H110 4.19 3.65 17.30; H111 5.54 5.09 18.79; H112 5.55 6.38 17.58; H113 6.40 4.84 17.28; H114 3.01 6.46 17.50; H115 2.96 5.22 18.76; H116 2.09 4.95 17.26; O117 6.01 1.27 15.72; C118 6.11 1.26 17.14; C119 7.39 1.95 17.60; C120 6.05 -0.16 17.69; H121 5.26 1.81 17.57; H122 7.47 2.97 17.21; H123 8.27 1.38 17.30; H124 7.42 2.03 18.69; H125 6.92 -0.73 17.36; H126 5.14 -0.67 17.37; H127 6.07 -0.16 18.78; O128 2.61 0.85 15.88; C129 2.28 0.77 17.26; C130 1.93 -0.67 17.65; C131 1.13 1.70 17.60; H132 3.16 1.07 17.86; H133 1.01 -1.00 17.14; H134 2.74 -1.36 17.42; H135 1.72 -0.74 18.72; H136 1.33 2.72 17.28; H137 0.94 1.73 18.68; H138 0.20 1.35 17.14"}, {"state": "iPrOH", "formula": "C₃H₈O", "bonded_neighbours_Å": {"H1": "O2 0.96"}, "bader_charges_e": {"H1": 0.55, "O2": -1.11}}, {"state": "HF", "formula": "HF", "bonded_neighbours_Å": {"H1": "F2 0.92"}, "bader_charges_e": {"H1": 0.72, "F2": -0.72}}, {"state": "the surface without its La atom and 3 F", "formula": "La₂₆F₇₈", "other_starts_relaxed_by_dft_lie_higher_by_eV": [0.05, 0.15], "bonded_neighbours_Å": {"F82": "La15 2.37, La26 2.47, La14 2.67", "F73": "La25 2.37, La26 2.58, La24 2.66", "F81": "La5 2.45, La24 2.46, La22 2.61", "F94": "La7 2.43, La19 2.55, La25 2.61", "F84": "La19 2.33, La22 2.37", "F83": "La7 2.31, La14 2.42", "F95": "La14 2.32, La15 2.37", "La15": "8 F at 2.37 to 2.96"}, "gap_eV": {"r²SCAN+rVV10": 6.39, "HSE06-D3(BJ)": 8.53}, "dipole_e_Å": 0.2, "positions_Å": "La15 0.14 2.26 14.46; F73 4.30 2.24 11.92; F81 4.04 4.77 13.41; F82 2.01 1.29 13.35; F83 4.10 -0.75 15.29; F84 -5.83 3.83 15.07; F94 6.53 1.07 13.49; F95 1.17 0.60 15.81"}, {"state": "La(OiPr)₃", "formula": "LaC₉H₂₁O₃", "bonded_neighbours_Å": {"La1": "O13 2.15, O2 2.15, O24 2.15"}, "bader_charges_e": {"La1": 2.11, "O2": -1.26, "O13": -1.26, "O24": -1.26}, "homo_lumo_gap_eV": {"r²SCAN+rVV10": 4.54, "HSE06-D3(BJ)": 5.07}, "positions_Å": "La1 9.88 9.24 8.91; O2 11.36 8.38 10.22; C3 12.25 8.11 11.27; C4 12.11 6.66 11.70; C5 11.99 9.06 12.43; H6 13.27 8.27 10.91; H7 11.10 6.48 12.07; H8 12.29 5.99 10.86; H9 12.82 6.41 12.49; H10 10.97 8.92 12.81; H11 12.69 8.89 13.25; H12 12.09 10.10 12.10; O13 8.25 10.01 10.08; C14 7.44 10.73 10.97; C15 7.72 12.22 10.84; C16 7.66 10.24 12.40; H17 6.38 10.56 10.71; H18 7.57 12.55 9.81; H19 8.76 12.42 11.12; H20 7.07 12.81 11.49; H21 8.70 10.41 12.69; H22 7.46 9.17 12.47; H23 7.01 10.77 13.10; O24 10.74 10.83 7.76; C25 11.40 12.00 7.36; C26 11.05 13.15 8.30; C27 12.90 11.76 7.30; H28 11.05 12.27 6.35; H29 11.41 12.92 9.31; H30 11.52 14.08 7.98; H31 9.97 13.29 8.35; H32 13.13 10.94 6.62; H33 13.44 12.66 6.96; H34 13.27 11.50 8.29"}, {"state": "LaF₃", "formula": "LaF₃", "bonded_neighbours_Å": {"La1": "F2 2.10, F3 2.10, F4 2.10"}, "bader_charges_e": {"La1": 2.24, "F4": -0.75}}]}, "run_times": ["r²SCAN+rVV10 relaxation in our DFT code, with the learned potential PET-MAD choosing the steps, 15 runs (104 to 138 atoms): 36 to 224 s each on 16 vCPUs (AMD EPYC, Intel Xeon).", "r²SCAN+rVV10 single point in our DFT code, with a search for lower electronic states, 15 runs (104 to 138 atoms): 54 to 527 s each on 16 vCPUs (AMD EPYC, AMD EPYC 9755, Intel Xeon).", "search for low forms with the learned potential PET-MAD and D3(BJ), 9 runs (104 to 138 atoms): 1,515 to 3,701 s each on 16 vCPUs (AMD EPYC, Intel Xeon).", "search for low forms with the learned potential PET-MAD and D3(BJ) (108 atoms): 1,878 s on 32 vCPUs (AMD EPYC).", "rev-vdW-DF2 single point in our DFT code, with a search for lower electronic states, 5 runs (104 to 138 atoms): 42 to 147 s each on 16 vCPUs (AMD EPYC, Intel Xeon).", "RPBE single point in our DFT code, with a search for lower electronic states, 5 runs (104 to 138 atoms): 34 to 189 s each on 16 vCPUs (AMD EPYC, Intel Xeon).", "HSE06-D3(BJ) single point in our DFT code, with a search for lower electronic states, 4 runs (104 to 138 atoms): 15 to 20 s each on one H100.", "ωB97M-V single point in our DFT code, with a search for lower electronic states, 3 runs (104 to 108 atoms): 33 to 36 s each on one H200.", "ωB97M-V single point in our DFT code, with a search for lower electronic states, 2 runs (128 to 138 atoms): 40 to 42 s each on one H100.", "search for a molecule's low forms with the learned potential OrbMol-v2, 4 runs (2 to 34 atoms): 16 to 199 s each on 8 vCPUs (AMD EPYC).", "r²SCAN+rVV10 relaxation of a molecule in our DFT code, with the learned potential OrbMol-v2 choosing the steps, 4 runs (2 to 34 atoms): 12 to 151 s each on 16 vCPUs (AMD EPYC).", "r²SCAN+rVV10 single point of a molecule in our DFT code, with a search for lower electronic states, 3 runs (2 to 12 atoms): 30 to 40 s each on 8 vCPUs (AMD EPYC).", "rev-vdW-DF2 single point of a molecule in our DFT code, with a search for lower electronic states, 3 runs (2 to 12 atoms): 18 to 24 s each on 8 vCPUs (AMD EPYC).", "RPBE single point of a molecule in our DFT code, with a search for lower electronic states, 3 runs (2 to 12 atoms): 9 to 14 s each on 8 vCPUs (AMD EPYC).", "HSE06-D3(BJ) single point of a molecule in our DFT code, with a search for lower electronic states, 3 runs (2 to 12 atoms): 19 to 32 s each on 8 vCPUs (AMD EPYC).", "a run of our DFT code that needed more memory (12 atoms): 41 s on 8 vCPUs (AMD EPYC).", "ωB97M-V single point of a molecule in our DFT code, with a search for lower electronic states (12 atoms): 16 s on one H200.", "ωB97M-V single point of a molecule in our DFT code, with a search for lower electronic states, 2 runs (2 to 4 atoms): 66 to 84 s each on 8 vCPUs (AMD EPYC).", "r²SCAN+rVV10 single point of a molecule in our DFT code, with a search for lower electronic states (34 atoms): 120 s on 16 vCPUs (Intel Xeon).", "rev-vdW-DF2 single point of a molecule in our DFT code, with a search for lower electronic states (34 atoms): 52 s on 16 vCPUs (AMD EPYC).", "RPBE single point of a molecule in our DFT code, with a search for lower electronic states (34 atoms): 33 s on 16 vCPUs (Intel Xeon 6975P-C).", "HSE06-D3(BJ) single point of a molecule in our DFT code, with a search for lower electronic states (34 atoms): 149 s on 16 vCPUs (Intel Xeon).", "a run of our DFT code that needed more memory (34 atoms): 167 s on 16 vCPUs (AMD EPYC).", "ωB97M-V single point of a molecule in our DFT code, with a search for lower electronic states (34 atoms): 31 s on one H100.", "HSE06-D3(BJ) single point in our DFT code, with a search for lower electronic states (104 atoms): 16 s on one H200.", "r²SCAN+rVV10 single point of the bulk crystal in our DFT code, with a search for lower electronic states (24 atoms): 11 s on 16 vCPUs (AMD EPYC).", "rev-vdW-DF2 single point of the bulk crystal in our DFT code, with a search for lower electronic states (24 atoms): 9 s on 16 vCPUs (AMD EPYC).", "RPBE single point of the bulk crystal in our DFT code, with a search for lower electronic states (24 atoms): 9 s on 16 vCPUs (AMD EPYC).", "HSE06-D3(BJ) single point of the bulk crystal in our DFT code, with a search for lower electronic states (24 atoms): 364 s on 16 vCPUs (AMD EPYC).", "ωB97M-V single point of the bulk crystal in our DFT code, with a search for lower electronic states (24 atoms): 36 s on one H200."]}